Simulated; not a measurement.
{"formula": "Sr6Te3Se2S", "space_group": "C2/m", "property": "band gap under pressure", "method": {"name": "r²SCAN+rVV10, from cells of slightly less and more volume with the shape and atoms relaxed, at 0 K", "program": "dft", "known_error": "In our tests of r²SCAN on nine mostly stiff crystals without moments, the gap's dE/d ln V was on average 1.0 eV from the measured one and its dE/dP 7 meV per GPa, though a soft crystal's error per GPa can be many times that."}, "notes": ["The slopes leave out spin–orbit coupling, which can change them.", "The remaining notes are on the crystal's structure and ground state.", "The gap in r²SCAN+rVV10 is typically 20 to 30% too narrow, by our tests.", "With spin–orbit coupling a gap in r²SCAN+rVV10 is usually too narrow, so it needn't be nearer the real one than the gap without."], "structure": {"cell": {"a": 19.791, "b": 4.529, "c": 9.09, "beta": 103.54}, "sites": [["Sr", "4i", 0.1604, 0, 0.5901], ["Sr", "4i", 0.1699, 0, 0.0749], ["Sr", "4i", 0.4973, 0, 0.2646], ["Te", "2a", 0, 0, 0], ["Te", "4i", 0.3326, 0, 0.6657], ["Se", "4i", 0.334, 0, 0.1679], ["S", "2c", 0, 0, 0.5]], "relaxed_in": "r²SCAN+rVV10", "starting_structure": "a calculated one from the Alexandria database"}, "values": {"gap_slope_with_pressure_meV_per_GPa": -62.8, "gap_slope_with_log_volume_eV": 2.64, "least_direct_gap_slope_with_log_volume_eV": 2.44, "hydrostatic_bulk_modulus_GPa": 42.1}, "ground_state": {"method": "r²SCAN+rVV10", "program": "dft", "energy_above_hull_meV_per_atom": 27, "band_gap_eV": 2.07, "band_gap_with_spin_orbit_eV": 1.84, "magnetic_order": "none"}, "notes_on_the_results": {"notes": ["With 2% less and more volume (steps of 0.02 in ln V), and the shape and atoms relaxed, the pressure changes by +0.88 and −0.81 GPa, which is a bulk modulus of 42.1 GPa. Each 1% of volume changes a by 0.34%, b by 0.33% and c by 0.33%, and the angles too.", "The r²SCAN+rVV10 gap changes by −54 meV when squeezed and by +52 meV when stretched, so dE/d ln V is 2.64 eV and dE/dP is −62.8 meV per GPa.", "The least direct gap changes by −50 meV when squeezed and by +48 meV when stretched, so its dE/d ln V is 2.44 eV and its dE/dP is −58.1 meV per GPa."]}, "run_times": {"this_property": ["r²SCAN+rVV10 relaxation in a fixed cell, 7 runs (12 atoms, 96 k-points): from 15 s (1 step) to 25 s (3 steps) on 16 vCPUs (AMD EPYC), summing to 2.2 min.", "r²SCAN+rVV10 single point with band energies, 3 runs (12 atoms, 24 k-points, bands at 34 k-points): 10 to 11 s each on 16 vCPUs (AMD EPYC), summing to 31 s.", "Together these used 43 vCPU-minutes."]}}